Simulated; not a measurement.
{"formula": "Bi2OSe2", "space_group": "P4/nmm", "property": "electronic permittivity and Born charges", "method": {"name": "HSE06 perturbation theory, with the ions held, on the structure from r²SCAN+rVV10", "program": "dft", "known_error": "In our tests of HSE06 on 19 crystals without moments, the electronic permittivity was typically 2% from the measured one, and at worst 35% too low."}, "notes": ["Those differ slightly, which adds to the error of any difference between the runs, and can by itself fail a check.", "The structure's stability wasn't tested in HSE06.", "The remaining notes are on the crystal's structure and ground state.", "The ground state's two gaps alone don't show whether spin–orbit coupling has inverted the bands.", "Without spin–orbit coupling, the gap in r²SCAN+rVV10 of a compound of Pb, Bi or Po can be far wider than the real one, as it is in PbTe and Bi₂Te₃.", "With spin–orbit coupling a gap in r²SCAN+rVV10 is usually too narrow, unless the bands are inverted, so it needn't be nearer the real one than the gap without."], "caution": "Some of these results are doubtful; see the notes after them.", "structure": {"origin_choice": 2, "cell": {"a": 4.04, "c": 14.621}, "sites": [["Bi", "2c", 0.25, 0.25, 0.0835], ["Bi", "2c", 0.25, 0.25, 0.6365], ["O", "2a", 0.75, 0.25, 0], ["Se", "2c", 0.25, 0.25, 0.3999], ["Se", "2c", 0.25, 0.25, 0.8168]], "relaxed_in": "r²SCAN+rVV10", "starting_structure": "a calculated one from the Materials Project"}, "values": {"electronic_permittivity": null, "refractive_index": null, "principal_refractive_indices": null, "birefringence": null, "reflectance_below_the_gap": null, "electronic_polarisability_Å3_per_formula_unit": null, "electronic_permittivity_tensor": null, "born_charges_e": null}, "ground_state": {"method": "r²SCAN+rVV10", "program": "dft", "energy_above_hull_meV_per_atom": 32, "magnetic_order": "none"}, "notes_on_the_results": {"notes": ["The numbers that follow are only as calculated, and are too unsure to count as results. The response to a field didn't converge with the k-points of our usual mesh, nor with those of a finer one.", "Electronic permittivity ε∞, with the ions held: 17.56 in the plane of a and b and 9.46 along c, with a mean of 14.86. Well below the gap and above the vibrations, the mean gives a refractive index of 3.855, and the birefringence is 1.115, with the lower index for a field along c.", "Born charges in e, as means over directions: Bi1 +5.77 (principal values +5.15, +6.08 and +6.08), Bi2 +6.36 (principal values +4.11, +7.49 and +7.49), O −3.94, Se1 −5.65 (principal values −7.70, −7.70 and −1.55), Se2 −2.55 (principal values −3.72, −1.96 and −1.96).", "Where the gap without exact exchange is narrow or closed, as it is here, HSE06's electronic permittivity can be far off.", "Spin–orbit coupling more than halves the gap in r²SCAN+rVV10, so these values, which leave it out, may be far off."]}, "run_times": {"this_property": ["HSE06 single point (10 atoms, 32 k-points): 15 s on 16 vCPUs (AMD EPYC).", "HSE06 DFPT permittivity and Born charges with their ground state (10 atoms, 32 k-points): 5.9 min on 16 vCPUs (AMD EPYC).", "HSE06 DFPT permittivity and Born charges with their ground state (10 atoms, 144 k-points): 20 min on 32 vCPUs (AMD EPYC).", "r²SCAN DFPT permittivity and Born charges with their ground state (10 atoms, 32 k-points): 81 s on 4 vCPUs (AMD EPYC).", "r²SCAN DFPT permittivity and Born charges with their ground state (10 atoms, 144 k-points): 2.1 min on 16 vCPUs (AMD EPYC).", "r²SCAN DFPT permittivity and Born charges with their ground state (10 atoms, 128 k-points, 1,024-point k-mesh for the density and further k-points of its own for the field's response): 67 s on 16 vCPUs (AMD EPYC).", "Together these used 13 vCPU-hours."]}}